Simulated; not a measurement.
{"formula": "Eu5Si3", "space_group": "I4/mcm", "property": "plasma frequency and Fermi velocity", "method": {"name": "r²SCAN", "program": "The DFT code and BoltzTraP2 26.3.1", "known_error": "In our tests on 28 metals, its plasma frequencies missed the measured ones by 13% in the median and were mostly too high, most of all in the magnets Fe and FeSn, at 1.7 and 2.6 times the measured."}, "notes": ["BoltzTraP2 interpolated the bands from 301 irreducible k-points. The sums over the Fermi surface are at 300 K, without spin–orbit coupling. The plasma frequency is Drude's, unscreened. All electrons are taken to have one mean free path λ, which isn't calculated. Correlations that make electrons heavier are left out.", "These are the figures of the magnetic order that is given, and can change much with that order.", "The remaining notes are on the crystal's structure and ground state.", "r²SCAN puts Eu's filled 4f levels too high, which narrows the gap of a compound of divalent Eu or closes it, and its volume can be 5% too small.", "r²SCAN can choose the wrong magnetic order in a metal."], "structure": {"cell": {"a": 7.813, "c": 14.786}, "sites": [["Eu", "4c", 0, 0, 0], ["Eu", "16l", 0.1772, 0.6772, 0.1461], ["Si", "4a", 0, 0, 0.25], ["Si", "8h", 0.3906, 0.8906, 0]], "relaxed_in": "r²SCAN", "starting_structure": "a calculated one from the Materials Project"}, "values": {"plasma_frequency_eV": 1.36, "rms_fermi_velocity_1e5_m_per_s": 1.51, "resistivity_times_mean_free_path_1e-16_ohm_m2": 53.3, "lowest_plasma_frequency_eV": 0.73, "highest_plasma_frequency_eV": 1.58, "resistivity_times_mean_free_path_along_best_axis_1e-16_ohm_m2": 41.7, "resistivity_times_mean_free_path_along_worst_axis_1e-16_ohm_m2": 121, "spin_polarisation_of_current_percent": -11}, "ground_state": {"method": "r²SCAN", "program": "dft", "energy_above_hull_meV_per_atom": 0, "magnetic_order": "ferromagnetic"}, "notes_on_the_results": {"notes": ["The plasma frequency is 1.58 eV in the ab plane and 0.73 along c, with a root mean square of 1.36.", "The resistivity times λ is 41.7 × 10⁻¹⁶ Ω m² in the ab plane and 121 along c, with a harmonic mean of 53.3.", "The mean plasma frequency is 0.91 eV for the majority spin and 1.01 eV for the minority spin, which add in squares. In these sums the two spins have 0.81 and 0.06 states per eV and atom, with root-mean-square velocities of 1.05 and 4.14 × 10⁵ m/s. With one relaxation time, the current's spin polarisation is 11%, in favour of the minority spin."]}, "run_times": {"this_property": ["r²SCAN single point with band energies, 11 runs (16 atoms, 200 k-points, spin-polarised): from 31 s (bands at 27 k-points) to 97 s (bands at 160 k-points) on 16 vCPUs (AMD EPYC), summing to 14 min.", "BoltzTraP2, band interpolation and Boltzmann transport, 4 runs (16 atoms): from 8 s (72 bands, 27 irreducible k-points) to 11 s (74 bands, 301 irreducible k-points) on 4 vCPUs, summing to 35 s.", "Together these used 3.6 vCPU-hours."]}}